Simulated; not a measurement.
{"formula": "Mn2AuBr8", "space_group": "C2/m", "property": "magnetic ground state among collinear orders", "method": {"name": "r²SCAN+U+rVV10 (U = 1.7 eV on Mn)", "program": "dft", "known_error": "On oxides and halides with a U in our tests, it told rightly whether a magnet has a net moment or is an antiferromagnet in 158 of 184, missed measured ordered moments by 0.3 μB on average, and gave an order to 10 of 11 that really have none. Its competing phases and elements may have used any of our builds. Put on one zero, their energies agreed within 0.13 meV per atom in nine of ten, but about one magnetic run in fifty ended in another state."}, "notes": ["The moments are spins alone, and a site's is that within a sphere whose radius is about 0.4 of its atom's shortest bond.", "A label such as Br1 counts that element's sites, in the structure's order.", "The values with spin–orbit coupling rest on a further run, with no atom moved and the spins started along c. All the others leave it out.", "The polarisation is averaged over about 0.1 eV."], "caution": "Some of these results are doubtful; see the notes after them.", "structure": {"cell": {"a": 11.549, "b": 7.099, "c": 10.576, "beta": 130.43}, "sites": [["Mn", "4i", 0.0848, 0, 0.3962], ["Au", "2a", 0, 0, 0], ["Br", "4i", 0.1792, 0, 0.6894], ["Br", "4i", 0.3428, 0, 0.4845], ["Br", "8j", -0.0249, 0.242, 0.1462]], "relaxed_in": "r²SCAN+U+rVV10 (U = 1.7 eV on Mn)", "starting_structure": "a calculated one from the Alexandria database"}, "values": {"magnetic_order": "ferromagnetic", "kind_of_order_is_decided_in_this_method": false, "net_moment_μB_per_formula_unit": 9.0, "magnetisation_T": 0.32, "site_moments_μB": {"Mn": 4.27, "Br1": -0.05, "Br2": -0.05}, "spin_polarisation_at_fermi_level_percent": 100, "whole_band_gap_of_the_insulating_spin_eV": 1.31, "with_spin_orbit": {"sizes_of_spin_moments_μB": {"Mn": 4.27}, "net_spin_moment_μB_per_formula_unit": 9.01}, "without_it_on_the_same_k_points": {"sizes_of_spin_moments_μB": {"Mn": 4.27}, "net_spin_moment_μB_per_formula_unit": 9.0}, "list_of_orders": [{"order": "spins opposed in none of the Mn–Mn pairs at 3.77 Å, all at 4.60 Å and all at 7.26 Å", "energy_meV_per_magnetic_atom": -0.2}, {"order": "parallel spins", "energy_meV_per_magnetic_atom": 0}, {"order": "spins opposed in none of the Mn–Mn pairs at 3.77 Å, all at 4.60 Å and none at 7.26 Å", "energy_meV_per_magnetic_atom": 1.8}, {"order": "spins opposed in none of the Mn–Mn pairs at 3.77 Å, none at 4.60 Å and all at 7.26 Å", "energy_meV_per_magnetic_atom": 2.1}, {"order": "spins opposed in all of the Mn–Mn pairs at 3.77 Å, half at 4.60 Å and none at 7.26 Å", "energy_meV_per_magnetic_atom": 10.3}]}, "ground_state": {"method": "r²SCAN+U+rVV10", "program": "dft", "energy_above_hull_meV_per_atom": 93}, "notes_on_the_results": {"notes": ["By their coarse meshes of k-points, the list's energies can be several meV off.", "The crystal's relaxation moved far from the starting structure.", "The magnetic order is undecided, since the lowest states are too close to rank with confidence. One of them has opposed spins and no net moment, and the values are for another.", "This is the lowest state found from 19 collinear starts. The list's distances and energies, per Mn, are from rougher runs with fewer k-points, on the structure relaxed from parallel spins. With the full k-points, and relaxed only where that promised a gain, the best other state lies 0.1 meV per Mn higher. The list leaves out further states, from +11.2 up.", "The electrons with a U may settle in several states, and this is the lowest that a search found in this cell.", "It is a half-metal, with its gap in the minority spin.", "The crystal comes out as a metal with its U, which suits insulators: a U favours moments, and an order of charges or orbitals that would open a gap can be missed."]}}